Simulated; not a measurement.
{"formula": "Fe3Ni", "space_group": "Pm-3m", "property": "magnetic ground state among collinear orders", "method": {"name": "r²SCAN", "program": "dft", "known_error": "On metals of V to Ni other than oxides and halides in our tests, it told rightly whether a magnet has a net moment or is an antiferromagnet in 82 of 96, made strong magnets' net moments 14% too large on average, and gave moments to 13 of 22 that have no magnetic order."}, "notes": ["The moments are spins alone, and a site's is that within a sphere whose radius is about 0.4 of its atom's shortest bond.", "Moments that are too large can reverse the polarisation's sign, as they do in iron.", "r²SCAN puts the magnetic metals Cr, Fe and Co too low in energy beside many of their compounds, so one that has been made can seem unstable, most of all where that element is among its competing phases.", "In our tests r²SCAN made most magnetic metals' net moments too large, a few by over half. A weak moment can be several times too large, and even a large one may not be real."], "caution": "Some of these results are doubtful; see the notes after them.", "structure": {"cell": {"a": 3.599}, "sites": [["Fe", "3c", 0, 0.5, 0.5], ["Ni", "1a", 0, 0, 0]], "relaxed_in": "r²SCAN", "starting_structure": "a calculated one from the Materials Project"}, "values": {"magnetic_order": "ferromagnetic", "kind_of_order_is_decided_in_this_method": true, "net_moment_μB_per_formula_unit": 9.16, "magnetisation_T": 2.29, "site_moments_μB": {"Fe": 2.94, "Ni": 0.76}, "spin_polarisation_at_fermi_level_percent": -74, "list_of_orders": [{"order": "parallel spins", "energy_meV_per_magnetic_atom": 0}, {"order": "spins opposed in 1/3 of the Fe–Fe pairs at 2.55 Å and 1/3 at 3.60 Å", "energy_meV_per_magnetic_atom": 130}, {"order": "spins opposed in 1/4 of the Fe–Fe pairs at 2.55 Å and half at 3.60 Å", "energy_meV_per_magnetic_atom": 137}, {"order": "spins opposed in half of the Fe–Fe pairs at 2.55 Å and 2/3 at 3.60 Å", "energy_meV_per_magnetic_atom": 192}]}, "ground_state": {"method": "r²SCAN", "program": "dft", "energy_above_hull_meV_per_atom": 85}, "notes_on_the_results": {"notes": ["By their coarse meshes of k-points, the list's energies can be several meV off.", "The polarisation is averaged over about 0.1 eV, and is negative since it favours the minority spin.", "Another structure of this formula, one built by analogy with a form of Fe₃Co, in space group P4/mmm, lies 60 meV per atom below the crystal.", "This is the lowest state found from nine collinear starts. The list's distances and energies, per Fe or Ni atom, are from rougher runs with fewer k-points, on the structure relaxed from parallel spins. With the two compared states relaxed and with the full k-points, the best other state lies 110 meV per Fe or Ni atom higher. The list leaves out further states, from +212 up."]}}